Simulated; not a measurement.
{"film": "hydrogenated amorphous silicon carbonitride (SiCN:H) with 39% H", "gas": "HBr", "bond": "Si–H", "reaction": "Si–H + HBr → Si–Br + H₂", "method": "Plane-wave PAW DFT in VASP 6.6.1, at Γ, in fixed periodic cells with one molecule and no spin. The learned potential PET-MAD, with D3(BJ), proposed paths from each bond's roomiest sides, chose the bonds that DFT repeats, and chose the optimiser's steps. r²SCAN+rVV10 converged every minimum and saddle on its own forces at 400 eV, and relaxed down both sides of each saddle. Vibrations, and the energies that an outcome or a doubt quotes, are also at those settings. The other energies are single points at those structures, at 600 eV and with harder PAW datasets for most non-metals, in r²SCAN+rVV10, r²SCAN, rev-vdW-DF2 and PBE0-D3(BJ), of which the last three may prefer other structures. The top and the products were also tried as a triplet and with opposed spins, in r²SCAN+rVV10.", "cells": "The film is modelled by 5 periodic cells, with no surface, which were chosen from 12 for a low energy and a wide gap. Each was built from chosen groups, with no dangling bond, by Wooten, Winer and Weaire's bond switching on our own rough springs, at a chosen 1.9 g/cm³, so its chemistry is assumed, and a deposited film has more defects. The learned potential PET-MAD-S 1.6 then relaxed each, with or without a brief anneal, and kept whichever of 50 or more local disturbances lowered it, and r²SCAN+rVV10 relaxed it to zero stress. This record uses 3 of them, with their atoms relaxed again in VASP.", "atoms_in_a_cell": {"Si": 36, "N": 22, "C": 28, "H": 54}, "check_against_measurements": "These reactions missed our check against the literature, which is thin, and covers only H₂O and H₂ at Si–O, Ge–O, Si–Si and Si–N. With zero-point energies, r²SCAN+rVV10's lowest energies of reaction were 0.5 to 1.6 eV under four measured enthalpies, in silica, a sodium silicate and amorphous silicon, with one sign right. That mean error of 1.1 eV, or 530% of their size, misses both our first mark of 35% and the looser 0.3 eV that replaced it. Looking afterwards, we found each measured value between our lowest and typical ones, so these quickly made cells' most strained bonds are probably weaker than those that such measurements see. Only two of three measured orders were right, as H₂ came out harder to free from silicon than from its nitride. Two barriers met their mark of 25% on average, which says little: H₂'s release from silicon was 36% too high, and SiO₂'s typical barrier for H₂O matched a value that a model only extrapolates from the growth of cracks.", "known_errors": "In 14 such reactions of small molecules, all four functionals put the top too low against CCSD(T), by 0.16 to 0.23 eV on average (12 to 18%). So their agreement doesn't bound the error, and a rate may be 10³ to 10⁴ times too high at 25 °C, though tunnelling would raise the true one. Their energies of reaction were 0.03 to 0.05 eV off (4 to 8%). At 26 bonds in films, none of them a sulphide or selenide, our second DFT code agreed in r²SCAN+rVV10 to about 0.01 eV (1 to 2%). So did a 2×2×2 mesh, but for In₂O₃ and silicon's Si–Si, where it was 0.05 to 0.08 eV higher (3 to 13%). The search can miss the molecule's lowest pose near a bond, which leaves a barrier too low. The rest is by the learned potential. In a cell twice as wide, tops moved by 0.05 eV on average (3%) and products by 0.08 eV (13%), mostly down. The choice of random bonds leaves a typical value unsure by about 0.2 eV (11% of a top, and 27% of an energy of reaction), and a lowest value depends on these cells' few most strained bonds. In eight cases of silicon's compounds with no metal, a search with twice the effort moved no lowest or median top or energy of reaction by over 0.07 eV (7% of their mean size).", "definitions": "The molecule H–Y splits across one of the film's bonds M–X, to give M–Y and X–H. Here M is Si, X is H, and Y is the molecule's Br. Energies over the free gas include the strain of making room in a cell of fixed volume, which a surface would spare, and which can outweigh the bonds' own energies in a dense film or for a large molecule. The molecule reacts alone, inside the film. A second molecule, a surface, a charge or a radical can lower the barrier greatly. Other reactions, as where H goes to an atom that isn't bonded to M, weren't searched, and may be easier or end lower. These products too may lie lower once they have moved further apart. The top is the path's highest saddle, and the barrier counts from the lowest minimum found before it, which is usually the intact molecule near the bond or bound to M. Its way through the film to that minimum isn't included, and may be the slower step. The potential also proposed other forms of the molecule and of the products near the path's two ends, and the ways between those and the path weren't followed. The energy of reaction is that of the products' lowest form found, with the molecule that leaves taken to the gas. Where the film relaxed lower once the gas was taken away, energies count from that. Rates are for one bond, by harmonic transition-state theory, with no tunnelling or back reaction. Only the molecule, M, X and X's own H vibrate, none more softly than 60 cm⁻¹. A prefactor goes with the barrier as given, and so holds the zero-point term. The rate at 1 bar is the rate once there times the chance that a molecule is there, in equilibrium with an ideal gas, and free energies have each gas at 1 bar. The film needn't last at these temperatures.", "search": "The cells have 30 such bonds. The potential searched 24 at random, and 6 more whose tops or products were their cell's lowest in a quicker look at the rest. At the random ones it found a saddle at 18, no path at 3, the molecule splitting at another bond first at 2 and products that didn't last at 1. Those counts aren't DFT's.", "summary_eV": {"the lowest top over the free gas": {"r²SCAN+rVV10": 0.32, "r²SCAN": 0.63, "rev-vdW-DF2": 0.32, "PBE0-D3(BJ)": 0.3}, "the barrier at the bond with the lowest top": {"r²SCAN+rVV10": 0.69, "r²SCAN": 0.71, "rev-vdW-DF2": 0.66, "PBE0-D3(BJ)": 0.72}, "the lowest energy of reaction": {"r²SCAN+rVV10": -1.2, "r²SCAN": -0.96, "rev-vdW-DF2": -1.17, "PBE0-D3(BJ)": -1.2}, "a typical top over the free gas": {"r²SCAN+rVV10": 0.87, "r²SCAN": 1.17, "rev-vdW-DF2": 0.78, "PBE0-D3(BJ)": 0.88, "note": "It's over 3 bonds."}, "a typical barrier": {"r²SCAN+rVV10": 1.34, "r²SCAN": 1.36, "rev-vdW-DF2": 1.26, "PBE0-D3(BJ)": 1.39, "note": "It's over 3 bonds."}, "a typical energy of reaction": {"r²SCAN+rVV10": -0.79, "r²SCAN": -0.58, "rev-vdW-DF2": -0.78, "PBE0-D3(BJ)": -0.81, "note": "It's over 3 bonds."}}, "methods_agree_on": {"the sign of the lowest energy of reaction": true, "the sign of a typical energy of reaction": true, "the order of the bonds' tops": true, "the order of their energies of reaction": true}, "bonds": [{"cell": 1, "atoms_M_and_X": [7, 95], "chosen_for": "being typical", "outcome": "The path has one saddle. The barrier counts from another minimum of the molecule's, which lies 0.03 eV under the path's start.", "over_the_free_gas_and_the_bare_film_eV": {"before the top": {"r²SCAN+rVV10": -0.5, "r²SCAN": -0.23, "rev-vdW-DF2": -0.52, "PBE0-D3(BJ)": -0.54}, "top": {"r²SCAN+rVV10": 0.71, "r²SCAN": 1.01, "rev-vdW-DF2": 0.55, "PBE0-D3(BJ)": 0.78}, "products": {"r²SCAN+rVV10": -1.03, "r²SCAN": -0.82, "rev-vdW-DF2": -1.03, "PBE0-D3(BJ)": -1.05}}, "barrier_eV": {"r²SCAN+rVV10": 1.22, "r²SCAN": 1.24, "rev-vdW-DF2": 1.07, "PBE0-D3(BJ)": 1.32}, "r²SCAN+rVV10": {"zero-point_energies_to_add_eV": {"before the top": 0.04, "top": -0.01, "products": -0.1}, "top's_imaginary_wavenumber_with_the_rest_of_the_film_held_per_cm": 129, "bare_film": {"M's_neighbours_Å": "H 1.50, N 1.81, C 1.90, C 1.92", "X's_neighbours_Å": "Si 1.50", "distances_Å": {"M–X": 1.5}, "Bader_charges": {"M": 2.77, "X": -0.67}, "gap_at_Γ_eV": {"r²SCAN+rVV10": 3.94, "PBE0-D3(BJ)": 5.49}}, "before the top": {"distances_Å": {"M–X": 1.5, "M–Y": 4.76, "Y–H": 1.46, "X–H": 2.74}, "Bader_charges": {"M": 2.77, "X": -0.67, "Y": -0.22, "H": 0.19}, "Y's_neighbours_Å": "H 1.46", "gap_at_Γ_eV": {"r²SCAN+rVV10": 3.94, "PBE0-D3(BJ)": 5.53}}, "top": {"distances_Å": {"M–X": 2.79, "M–Y": 4.54, "Y–H": 2.5, "X–H": 0.76}, "Bader_charges": {"M": 2.68, "X": -0.12, "Y": -0.77, "H": 0.08}, "gap_at_Γ_eV": {"r²SCAN+rVV10": 2.17, "PBE0-D3(BJ)": 3.69}}, "products": {"distances_Å": {"M–Y": 2.31}, "Bader_charges": {"M": 2.74, "Y": -0.7}, "Y's_neighbours_Å": "Si 2.31", "gap_at_Γ_eV": {"r²SCAN+rVV10": 3.95, "PBE0-D3(BJ)": 5.52}}, "atoms_about_M_at_the_top_Å": "Si(M) 0.00 0.00 0.00; N -0.62 -1.53 0.45; C -0.52 0.58 -1.66; C 0.83 1.34 1.01; H 0.08 1.48 -1.82; H 0.06 1.66 1.73; H 1.66 0.92 1.61; H(X) 2.26 -1.17 1.14; Si -1.89 -2.02 -0.80; H 0.30 -2.42 -1.61; H(H) 2.70 -0.96 0.56; Si -2.37 0.98 -1.46; Si 0.09 -2.99 1.32; H 2.89 1.49 -1.15; H 1.42 -3.14 0.70; H 0.31 -1.59 3.24; H 2.18 -0.60 -3.04; Br(Y) 4.34 -0.47 -1.26; H 4.73 -1.88 1.45; H 3.83 -2.57 2.82", "rates": {"25 °C": {"log10_prefactor_per_s": 13.5, "log10_rate_once_there_per_s": -7.1, "log10_rate_at_1_bar_per_s": -7.1, "its_range_over_the_methods": [-11.1, -4.7], "free_energy_of_reaction_eV": -0.98}, "400 °C": {"log10_prefactor_per_s": 13.5, "log10_rate_once_there_per_s": 4.4, "log10_rate_at_1_bar_per_s": 1.0, "its_range_over_the_methods": [-1.2, 2.2], "free_energy_of_reaction_eV": -0.89}, "900 °C": {"log10_prefactor_per_s": 13.6, "log10_rate_once_there_per_s": 8.3, "log10_rate_at_1_bar_per_s": 3.7, "its_range_over_the_methods": [2.4, 4.4], "free_energy_of_reaction_eV": -0.8}}}}, {"cell": 1, "atoms_M_and_X": [10, 90], "chosen_for": "a low top", "outcome": "The path has one saddle.", "over_the_free_gas_and_the_bare_film_eV": {"before the top": {"r²SCAN+rVV10": -0.52, "r²SCAN": -0.25, "rev-vdW-DF2": -0.54, "PBE0-D3(BJ)": -0.55}, "top": {"r²SCAN+rVV10": 0.5, "r²SCAN": 0.81, "rev-vdW-DF2": 0.43, "PBE0-D3(BJ)": 0.53}, "products": {"r²SCAN+rVV10": -1.08, "r²SCAN": -0.86, "rev-vdW-DF2": -1.03, "PBE0-D3(BJ)": -1.1}}, "barrier_eV": {"r²SCAN+rVV10": 1.02, "r²SCAN": 1.06, "rev-vdW-DF2": 0.97, "PBE0-D3(BJ)": 1.08}, "r²SCAN+rVV10": {"zero-point_energies_to_add_eV": {"before the top": 0.03, "top": 0.01, "products": -0.1}, "top's_imaginary_wavenumber_with_the_rest_of_the_film_held_per_cm": 56, "bare_film": {"M's_neighbours_Å": "H 1.50, N 1.73, N 1.74, C 1.85", "X's_neighbours_Å": "Si 1.50", "distances_Å": {"M–X": 1.5}, "Bader_charges": {"M": 2.93, "X": -0.69}, "gap_at_Γ_eV": {"r²SCAN+rVV10": 3.94, "PBE0-D3(BJ)": 5.49}}, "before the top": {"distances_Å": {"M–X": 1.53, "M–Y": 4.18, "Y–H": 1.47, "X–H": 1.46}, "Bader_charges": {"M": 2.92, "X": -0.66, "Y": -0.26, "H": 0.2}, "Y's_neighbours_Å": "H 1.47", "gap_at_Γ_eV": {"r²SCAN+rVV10": 3.95, "PBE0-D3(BJ)": 5.54}}, "top": {"distances_Å": {"M–X": 2.4, "M–Y": 3.58, "Y–H": 2.28, "X–H": 0.77}, "Bader_charges": {"M": 2.86, "X": -0.16, "Y": -0.76, "H": 0.11}, "gap_at_Γ_eV": {"r²SCAN+rVV10": 3.24, "PBE0-D3(BJ)": 4.75}}, "products": {"distances_Å": {"M–Y": 2.32}, "Bader_charges": {"M": 2.92, "Y": -0.72}, "Y's_neighbours_Å": "Si 2.32", "gap_at_Γ_eV": {"r²SCAN+rVV10": 3.96, "PBE0-D3(BJ)": 5.53}}, "atoms_about_M_at_the_top_Å": "Si(M) 0.00 0.00 0.00; N 0.63 1.36 0.73; N 0.66 -1.50 0.34; C -0.91 0.21 -1.56; H -0.22 0.66 -2.28; H(X) -0.98 -0.22 2.18; H -1.74 0.90 -1.40; H -1.29 -0.74 -1.93; H(H) -1.66 -0.16 1.82; H -1.37 -2.08 1.35; C 1.57 -0.32 2.86; Br(Y) -3.54 -0.14 0.53; C -1.59 -3.10 1.64; H -1.96 2.66 2.04; Si 0.32 -0.05 4.34; H -1.83 1.11 3.89; H -2.33 -3.01 2.43; C -0.87 1.37 4.34; N -0.65 -1.43 4.79; H -5.05 -2.36 1.62", "rates": {"25 °C": {"log10_prefactor_per_s": 12.7, "log10_rate_once_there_per_s": -4.6, "log10_rate_at_1_bar_per_s": -4.6, "its_range_over_the_methods": [-8.3, -3.7], "free_energy_of_reaction_eV": -1.04}, "400 °C": {"log10_prefactor_per_s": 12.9, "log10_rate_once_there_per_s": 5.2, "log10_rate_at_1_bar_per_s": 2.0, "its_range_over_the_methods": [-0.3, 2.5], "free_energy_of_reaction_eV": -0.95}, "900 °C": {"log10_prefactor_per_s": 13.0, "log10_rate_once_there_per_s": 8.6, "log10_rate_at_1_bar_per_s": 4.0, "its_range_over_the_methods": [2.6, 4.3], "free_energy_of_reaction_eV": -0.87}}}}, {"cell": 1, "atoms_M_and_X": [29, 92], "chosen_for": "being typical", "outcome": "The path has one saddle. The barrier counts from another minimum of the molecule's, which lies 0.10 eV under the path's start.", "over_the_free_gas_and_the_bare_film_eV": {"before the top": {"r²SCAN+rVV10": -0.52, "r²SCAN": -0.26, "rev-vdW-DF2": -0.54, "PBE0-D3(BJ)": -0.55}, "top": {"r²SCAN+rVV10": 0.9, "r²SCAN": 1.21, "rev-vdW-DF2": 0.86, "PBE0-D3(BJ)": 0.91}, "products": {"r²SCAN+rVV10": -0.49, "r²SCAN": -0.28, "rev-vdW-DF2": -0.5, "PBE0-D3(BJ)": -0.5}}, "barrier_eV": {"r²SCAN+rVV10": 1.43, "r²SCAN": 1.46, "rev-vdW-DF2": 1.4, "PBE0-D3(BJ)": 1.46}, "r²SCAN+rVV10": {"zero-point_energies_to_add_eV": {"before the top": 0.04, "top": 0.01, "products": -0.11}, "top's_imaginary_wavenumber_with_the_rest_of_the_film_held_per_cm": 435, "bare_film": {"M's_neighbours_Å": "H 1.47, N 1.73, N 1.75, N 1.77", "X's_neighbours_Å": "Si 1.47", "distances_Å": {"M–X": 1.47}, "Bader_charges": {"M": 2.98, "X": -0.66}, "gap_at_Γ_eV": {"r²SCAN+rVV10": 3.94, "PBE0-D3(BJ)": 5.49}}, "before the top": {"distances_Å": {"M–X": 1.47, "M–Y": 5.07, "Y–H": 1.47, "X–H": 4.3}, "Bader_charges": {"M": 2.98, "X": -0.66, "Y": -0.26, "H": 0.2}, "Y's_neighbours_Å": "H 1.47", "gap_at_Γ_eV": {"r²SCAN+rVV10": 3.95, "PBE0-D3(BJ)": 5.54}}, "top": {"distances_Å": {"M–X": 1.82, "M–Y": 2.84, "Y–H": 2.08, "X–H": 0.83}, "Bader_charges": {"M": 2.97, "X": -0.19, "Y": -0.63, "H": 0.08}, "gap_at_Γ_eV": {"r²SCAN+rVV10": 3.16, "PBE0-D3(BJ)": 4.75}}, "products": {"distances_Å": {"M–Y": 2.24}, "Bader_charges": {"M": 2.98, "Y": -0.7}, "Y's_neighbours_Å": "Si 2.24", "gap_at_Γ_eV": {"r²SCAN+rVV10": 3.95, "PBE0-D3(BJ)": 5.52}}, "atoms_about_M_at_the_top_Å": "Si(M) 0.00 0.00 0.00; N -1.04 -1.34 0.23; N 1.18 0.02 -1.28; N 0.94 0.07 1.46; H(X) -0.47 1.62 0.67; H(H) -0.94 1.59 -0.02; H 1.54 0.90 1.53; Br(Y) -2.01 1.05 -1.72; Si -0.15 -2.84 0.19; Si 2.14 -1.45 -1.25; Si 1.93 -1.36 1.71; H 0.78 2.96 -0.68; H -1.99 0.69 2.49; H -2.92 1.18 1.05; C -2.81 0.42 1.82; H 0.06 2.54 -2.24; C 1.00 2.81 -1.75; H -3.87 -0.79 -0.66; H -2.94 -1.49 -2.87; H -1.98 4.25 0.51", "rates": {"25 °C": {"log10_prefactor_per_s": 12.8, "log10_rate_once_there_per_s": -11.3, "log10_rate_at_1_bar_per_s": -11.3, "its_range_over_the_methods": [-15.2, -11.0], "free_energy_of_reaction_eV": -0.45}, "400 °C": {"log10_prefactor_per_s": 12.7, "log10_rate_once_there_per_s": 2.0, "log10_rate_at_1_bar_per_s": -1.3, "its_range_over_the_methods": [-3.5, -1.0], "free_energy_of_reaction_eV": -0.36}, "900 °C": {"log10_prefactor_per_s": 12.7, "log10_rate_once_there_per_s": 6.6, "log10_rate_at_1_bar_per_s": 1.9, "its_range_over_the_methods": [0.6, 2.1], "free_energy_of_reaction_eV": -0.27}}}}, {"cell": 2, "atoms_M_and_X": [1, 87], "chosen_for": "being typical", "outcome": "The path has one saddle.", "over_the_free_gas_and_the_bare_film_eV": {"before the top": {"r²SCAN+rVV10": -0.38, "r²SCAN": -0.08, "rev-vdW-DF2": -0.36, "PBE0-D3(BJ)": -0.44}, "top": {"r²SCAN+rVV10": 0.98, "r²SCAN": 1.3, "rev-vdW-DF2": 0.93, "PBE0-D3(BJ)": 0.95}, "products": {"r²SCAN+rVV10": -0.84, "r²SCAN": -0.62, "rev-vdW-DF2": -0.81, "PBE0-D3(BJ)": -0.89}}, "barrier_eV": {"r²SCAN+rVV10": 1.36, "r²SCAN": 1.38, "rev-vdW-DF2": 1.29, "PBE0-D3(BJ)": 1.39}, "r²SCAN+rVV10": {"zero-point_energies_to_add_eV": {"before the top": 0.03, "top": 0.01, "products": -0.09}, "top's_imaginary_wavenumber_with_the_rest_of_the_film_held_per_cm": 472, "bare_film": {"M's_neighbours_Å": "H 1.49, H 1.49, C 1.85, C 1.87", "X's_neighbours_Å": "Si 1.49", "distances_Å": {"M–X": 1.49}, "Bader_charges": {"M": 2.7, "X": -0.67}, "gap_at_Γ_eV": {"r²SCAN+rVV10": 3.89, "PBE0-D3(BJ)": 5.46}}, "before the top": {"distances_Å": {"M–X": 1.51, "M–Y": 4.13, "Y–H": 1.44, "X–H": 1.7}, "Bader_charges": {"M": 2.7, "X": -0.66, "Y": -0.18, "H": 0.16}, "Y's_neighbours_Å": "H 1.44", "gap_at_Γ_eV": {"r²SCAN+rVV10": 3.83, "PBE0-D3(BJ)": 5.42}}, "top": {"distances_Å": {"M–X": 1.95, "M–Y": 3.18, "Y–H": 2.06, "X–H": 0.82}, "Bader_charges": {"M": 2.64, "X": -0.21, "Y": -0.64, "H": 0.12}, "gap_at_Γ_eV": {"r²SCAN+rVV10": 2.32, "PBE0-D3(BJ)": 3.86}}, "products": {"distances_Å": {"M–Y": 2.27}, "Bader_charges": {"M": 2.7, "Y": -0.7}, "Y's_neighbours_Å": "Si 2.27", "gap_at_Γ_eV": {"r²SCAN+rVV10": 3.9, "PBE0-D3(BJ)": 5.46}}, "atoms_about_M_at_the_top_Å": "Si(M) 0.00 0.00 0.00; H -0.42 1.41 -0.10; C 0.51 -0.32 1.73; C -1.00 -1.27 -0.87; H(X) 0.63 0.45 -1.79; H(H) 1.36 0.44 -1.43; H 0.17 0.57 2.27; H 1.60 -0.30 1.79; H -0.84 1.24 -2.55; H 2.23 -2.02 0.32; Si -0.15 -1.89 -2.49; Br(Y) 3.14 0.31 -0.39; H 2.15 -1.76 -1.57; C -1.90 1.29 -2.27; H 1.91 2.61 0.39; H -0.38 -0.82 -3.50; C 1.65 -2.24 -2.42; H 1.16 2.83 -2.46; H 2.06 -0.04 -4.03", "rates": {"25 °C": {"log10_prefactor_per_s": 12.6, "log10_rate_once_there_per_s": -10.4, "log10_rate_at_1_bar_per_s": -11.5, "its_range_over_the_methods": [-16.8, -10.5], "free_energy_of_reaction_eV": -0.78}, "400 °C": {"log10_prefactor_per_s": 12.5, "log10_rate_once_there_per_s": 2.3, "log10_rate_at_1_bar_per_s": -1.9, "its_range_over_the_methods": [-4.3, -1.5], "free_energy_of_reaction_eV": -0.69}, "900 °C": {"log10_prefactor_per_s": 12.5, "log10_rate_once_there_per_s": 6.7, "log10_rate_at_1_bar_per_s": 1.6, "its_range_over_the_methods": [0.2, 1.8], "free_energy_of_reaction_eV": -0.58}}}}, {"cell": 2, "atoms_M_and_X": [15, 92], "chosen_for": "a low top", "outcome": "The path has 2 saddles.", "over_the_free_gas_and_the_bare_film_eV": {"before the top": {"r²SCAN+rVV10": -0.37, "r²SCAN": -0.08, "rev-vdW-DF2": -0.35, "PBE0-D3(BJ)": -0.42}, "top": {"r²SCAN+rVV10": 0.32, "r²SCAN": 0.63, "rev-vdW-DF2": 0.32, "PBE0-D3(BJ)": 0.3}, "products": {"r²SCAN+rVV10": -1.08, "r²SCAN": -0.85, "rev-vdW-DF2": -1.06, "PBE0-D3(BJ)": -1.12}}, "barrier_eV": {"r²SCAN+rVV10": 0.69, "r²SCAN": 0.71, "rev-vdW-DF2": 0.66, "PBE0-D3(BJ)": 0.72}, "r²SCAN+rVV10": {"zero-point_energies_to_add_eV": {"before the top": 0.03, "top": 0.0, "products": -0.09}, "top's_imaginary_wavenumber_with_the_rest_of_the_film_held_per_cm": 238, "each_step's_start,_saddle_and_end_over_the_path's_start,_at_the_search's_settings,_eV": [[0.0, 0.69, 0.61], [0.61, 0.66, -0.18]], "bare_film": {"M's_neighbours_Å": "H 1.50, N 1.76, C 1.84, C 1.86", "X's_neighbours_Å": "Si 1.50", "distances_Å": {"M–X": 1.5}, "Bader_charges": {"M": 2.83, "X": -0.68}, "gap_at_Γ_eV": {"r²SCAN+rVV10": 3.89, "PBE0-D3(BJ)": 5.46}}, "before the top": {"distances_Å": {"M–X": 1.53, "M–Y": 3.79, "Y–H": 1.48, "X–H": 1.36}, "Bader_charges": {"M": 2.83, "X": -0.64, "Y": -0.28, "H": 0.21}, "Y's_neighbours_Å": "H 1.48", "gap_at_Γ_eV": {"r²SCAN+rVV10": 3.95, "PBE0-D3(BJ)": 5.51}}, "top": {"distances_Å": {"M–X": 2.2, "M–Y": 3.97, "Y–H": 2.26, "X–H": 0.79}, "Bader_charges": {"M": 2.8, "X": -0.17, "Y": -0.74, "H": 0.13}, "gap_at_Γ_eV": {"r²SCAN+rVV10": 3.77, "PBE0-D3(BJ)": 5.27}}, "products": {"distances_Å": {"M–Y": 2.28}, "Bader_charges": {"M": 2.82, "Y": -0.71}, "Y's_neighbours_Å": "Si 2.28", "gap_at_Γ_eV": {"r²SCAN+rVV10": 3.85, "PBE0-D3(BJ)": 5.45}}, "atoms_about_M_at_the_top_Å": "Si(M) 0.00 0.00 0.00; N 0.25 1.67 0.15; C -0.88 -1.00 1.24; C 0.55 -1.01 -1.41; H -1.64 0.31 -0.77; H(X) 1.94 0.07 1.03; H 0.97 -1.93 -0.97; H -0.35 -1.27 -1.99; H -0.44 -2.01 1.21; H(H) 2.05 -0.70 1.07; Si -2.40 -0.64 0.23; Si 1.19 2.44 -1.16; H 3.20 0.46 -0.87; N 3.28 -0.23 -1.63; H 1.36 -1.22 3.45; N 1.80 2.69 2.19; Br(Y) 2.37 -2.93 1.26; H 2.29 0.66 3.71; H 4.66 -1.72 0.37; H 4.46 -0.21 2.53; H 2.84 -5.26 0.48; H 4.94 -3.87 2.13", "rates": {"25 °C": {"log10_prefactor_per_s": 13.4, "log10_rate_once_there_per_s": 1.7, "log10_rate_at_1_bar_per_s": 0.3, "its_range_over_the_methods": [-4.9, 0.5], "free_energy_of_reaction_eV": -1.04}, "400 °C": {"log10_prefactor_per_s": 13.5, "log10_rate_once_there_per_s": 8.3, "log10_rate_at_1_bar_per_s": 3.7, "its_range_over_the_methods": [1.4, 3.8], "free_energy_of_reaction_eV": -0.95}, "900 °C": {"log10_prefactor_per_s": 13.6, "log10_rate_once_there_per_s": 10.6, "log10_rate_at_1_bar_per_s": 5.1, "its_range_over_the_methods": [3.8, 5.2], "free_energy_of_reaction_eV": -0.86}}}}, {"cell": 3, "atoms_M_and_X": [17, 90], "chosen_for": "low products", "outcome": "The path has one saddle.", "over_the_free_gas_and_the_bare_film_eV": {"before the top": {"r²SCAN+rVV10": 0.23, "r²SCAN": 0.54, "rev-vdW-DF2": 0.33, "PBE0-D3(BJ)": 0.16}, "top": {"r²SCAN+rVV10": 0.91, "r²SCAN": 1.24, "rev-vdW-DF2": 0.92, "PBE0-D3(BJ)": 0.91}, "products": {"r²SCAN+rVV10": -1.2, "r²SCAN": -0.96, "rev-vdW-DF2": -1.17, "PBE0-D3(BJ)": -1.2}}, "barrier_eV": {"r²SCAN+rVV10": 0.68, "r²SCAN": 0.7, "rev-vdW-DF2": 0.6, "PBE0-D3(BJ)": 0.75}, "r²SCAN+rVV10": {"zero-point_energies_to_add_eV": {"before the top": 0.04, "top": 0.01, "products": -0.1}, "top's_imaginary_wavenumber_with_the_rest_of_the_film_held_per_cm": 280, "bare_film": {"M's_neighbours_Å": "H 1.49, N 1.72, N 1.77, N 1.83", "X's_neighbours_Å": "Si 1.49", "distances_Å": {"M–X": 1.49}, "Bader_charges": {"M": 2.97, "X": -0.68}, "gap_at_Γ_eV": {"r²SCAN+rVV10": 4.08, "PBE0-D3(BJ)": 5.67}}, "before the top": {"distances_Å": {"M–X": 1.51, "M–Y": 3.97, "Y–H": 1.5, "X–H": 1.17}, "Bader_charges": {"M": 2.98, "X": -0.62, "Y": -0.3, "H": 0.23}, "Y's_neighbours_Å": "H 1.50", "gap_at_Γ_eV": {"r²SCAN+rVV10": 4.14, "PBE0-D3(BJ)": 5.72}}, "top": {"distances_Å": {"M–X": 2.32, "M–Y": 3.92, "Y–H": 2.19, "X–H": 0.77}, "Bader_charges": {"M": 2.96, "X": -0.16, "Y": -0.7, "H": 0.11}, "other_bonds_changed": {"made": {"Si(M)–H": 1}}, "gap_at_Γ_eV": {"r²SCAN+rVV10": 2.96, "PBE0-D3(BJ)": 4.45}}, "products": {"distances_Å": {"M–Y": 2.3}, "Bader_charges": {"M": 2.97, "Y": -0.71}, "Y's_neighbours_Å": "Si 2.30", "gap_at_Γ_eV": {"r²SCAN+rVV10": 4.09, "PBE0-D3(BJ)": 5.7}}, "atoms_about_M_at_the_top_Å": "Si(M) 0.00 0.00 0.00; N -1.33 -1.02 -0.32; N 0.56 0.54 -1.54; H 1.70 0.13 0.38; N -0.09 0.77 1.59; H(X) 0.60 -1.49 1.67; H -1.41 -1.87 0.23; H 1.55 0.75 -1.62; Si 1.57 1.23 1.55; H(H) 0.96 -2.01 1.22; N -1.96 0.81 -2.07; H 0.31 -3.06 -1.55; H -0.32 -2.10 3.03; Br(Y) 2.02 -3.36 -0.14; H 2.80 -1.83 -2.32; C -1.21 -2.25 3.65; H 3.93 -3.09 1.54; H 0.93 -4.46 2.62; H 4.21 -2.71 -1.74; H 0.55 -5.85 -0.15; H 2.90 -5.58 0.32", "rates": {"25 °C": {"log10_prefactor_per_s": 13.3, "log10_rate_once_there_per_s": 1.7, "log10_rate_at_1_bar_per_s": -10.2, "its_range_over_the_methods": [-15.7, -10.2], "free_energy_of_reaction_eV": -1.16}, "400 °C": {"log10_prefactor_per_s": 13.4, "log10_rate_once_there_per_s": 8.3, "log10_rate_at_1_bar_per_s": -1.2, "its_range_over_the_methods": [-3.6, -1.2], "free_energy_of_reaction_eV": -1.07}, "900 °C": {"log10_prefactor_per_s": 13.5, "log10_rate_once_there_per_s": 10.6, "log10_rate_at_1_bar_per_s": 2.1, "its_range_over_the_methods": [0.7, 2.1], "free_energy_of_reaction_eV": -0.98}}}}], "run_times": ["r²SCAN+rVV10 relaxation of the film alone, in VASP, 3 runs (140 atoms): 214 to 271 s each on 16 vCPUs (AMD EPYC, Intel Xeon).", "a search for the reaction's paths with the learned potential PET-MAD and D3(BJ), 3 runs (142 atoms): 4,920 to 7,057 s each on 8 vCPUs (AMD EPYC).", "r²SCAN+rVV10 search for the saddle and its two sides, in VASP, with the learned potential PET-MAD choosing the steps, 6 runs (142 atoms): 1,186 to 2,668 s each on 16 vCPUs (AMD EPYC, Intel Xeon).", "r²SCAN+rVV10 relaxation of the products, in VASP, with the learned potential PET-MAD choosing the steps, 12 runs (140 atoms): 133 to 391 s each on 16 vCPUs (AMD EPYC, Intel Xeon).", "single points in r²SCAN+rVV10, then rev-vdW-DF2, then r²SCAN, then PBE0-D3(BJ), in VASP, 23 runs (2 to 142 atoms): 162 to 1,315 s each on 16 vCPUs (AMD EPYC, Intel Xeon).", "r²SCAN+rVV10 vibrations of the reacting atoms, by finite differences, in VASP, 24 runs (140 to 142 atoms): 488 to 1,532 s each on 16 vCPUs (AMD EPYC, Intel Xeon).", "r²SCAN+rVV10 single points with no spin, opposed spins and as a triplet, in VASP, 12 runs (140 to 142 atoms): 394 to 1,181 s each on 16 vCPUs (AMD EPYC, Intel Xeon).", "r²SCAN+rVV10 relaxation of the film once the gas is taken out, in VASP, with the learned potential PET-MAD choosing the steps, 6 runs (140 atoms): 193 to 269 s each on 16 vCPUs (AMD EPYC, Intel Xeon).", "r²SCAN+rVV10 relaxation and vibrations of the free gas, in VASP, 2 runs (2 atoms): 198 to 370 s each on 16 vCPUs (AMD EPYC)."]}